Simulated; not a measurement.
{"material": "amorphous Bi₃₉Al₂₁W₁₀Te₃₀ oxide", "nominal_atomic_percent": {"Al": 7.5, "Bi": 13.93, "O": 64.29, "Te": 10.71, "W": 3.57}, "how_its_cells_were_made": "The learned potential PET-MAD-S 1.6 cooled 6 melts of about 101 atoms (starting temperature 3600 to 4000 K) at 80 to 88 K/ps, with its pressure corrected to DFT's, to 45% of their starting temperature, and then to 300 K in a few ps. VASP, in r²SCAN+rVV10 without spin, then relaxed each glass's atoms and volume at 0 K. Springs kept the hot anions from pairing. So fast a quench leaves more disorder than a real glass has, and the composition may really crystallise or unmix.", "cell": "Number 2 of 5. One cell's values scatter about the glass's.", "atoms_in_the_cell": {"Al": 7, "Bi": 13, "O": 62, "Te": 10, "W": 4}, "structure": {"method": "A learned potential's quench, last relaxed in r²SCAN+rVV10 by our DFT code.", "cubic_cell_side_angstrom": 11.463, "positions_angstrom": {"Al": [[7.6, 1.31, 9.58], [7.46, 9.8, 5.27], [2.98, 5.43, 9.07], [10.25, 1.5, 10.68], [1.43, 2.75, 9.46], [4.14, 4.84, 4.74], [3.52, 10.75, 1.91]], "Bi": [[1.09, 11.04, 8.42], [10.81, 9.21, 5.35], [9.56, 4.25, 9.29], [5.14, 11.27, 7.31], [7.05, 3.38, 0.55], [6.61, 6.67, 3.06], [0.72, 10.76, 0.53], [5.79, 1.35, 4.2], [3.45, 7.53, 6.0], [1.22, 5.14, 0.27], [3.89, 1.44, 10.81], [8.73, 10.11, 8.36], [1.14, 4.24, 6.24]], "O": [[1.0, 7.01, 1.38], [7.68, 10.0, 3.45], [4.57, 10.39, 0.3], [2.63, 11.22, 3.46], [10.37, 6.05, 10.7], [6.34, 2.0, 10.59], [4.96, 6.28, 4.22], [0.21, 7.06, 3.9], [6.9, 4.26, 3.54], [4.49, 9.7, 9.06], [6.41, 11.21, 5.45], [10.72, 8.99, 11.0], [8.99, 2.97, 10.96], [10.68, 1.28, 1.03], [1.92, 4.15, 8.54], [4.11, 0.95, 5.33], [0.16, 0.37, 10.3], [11.39, 5.88, 7.16], [1.63, 1.94, 5.24], [0.06, 4.29, 4.24], [10.34, 0.43, 7.86], [4.54, 2.52, 1.19], [2.75, 4.82, 1.78], [8.39, 2.45, 8.34], [7.21, 7.93, 5.03], [0.57, 10.95, 5.44], [5.76, 5.59, 0.7], [5.55, 6.77, 7.31], [7.46, 5.2, 6.16], [7.31, 4.87, 10.14], [6.76, 2.62, 5.88], [7.13, 0.11, 8.36], [7.82, 1.34, 1.93], [6.93, 9.21, 7.11], [2.77, 10.91, 6.74], [2.67, 6.7, 7.9], [2.33, 2.96, 10.98], [4.45, 4.08, 6.3], [9.45, 3.58, 2.42], [2.08, 9.97, 10.32], [2.56, 9.25, 1.55], [1.34, 8.29, 6.44], [4.05, 3.43, 3.69], [2.38, 6.22, 10.51], [8.22, 7.94, 10.1], [9.16, 5.83, 4.19], [9.89, 1.18, 3.91], [10.55, 3.14, 6.97], [11.17, 2.86, 9.82], [5.74, 8.45, 2.07], [2.64, 5.66, 5.26], [2.11, 1.33, 8.71], [5.03, 1.93, 8.0], [8.98, 7.51, 1.37], [9.01, 10.26, 6.04], [2.62, 0.5, 0.91], [5.16, 11.05, 2.67], [10.51, 8.54, 7.45], [2.59, 8.24, 4.01], [0.19, 9.48, 2.85], [4.63, 4.93, 9.53], [8.91, 0.42, 10.29]], "Te": [[8.23, 4.15, 4.82], [10.78, 5.58, 3.16], [0.62, 7.43, 7.98], [9.42, 1.68, 6.82], [5.85, 3.49, 7.36], [3.76, 9.08, 10.62], [5.89, 6.09, 10.38], [7.25, 7.27, 6.88], [6.65, 10.07, 1.9], [2.99, 3.01, 2.19]], "W": [[9.59, 7.63, 11.19], [2.25, 0.3, 5.17], [1.42, 8.22, 2.69], [9.5, 1.8, 2.34]]}}, "density": {"method": "The volume that VASP's r²SCAN+rVV10 gave after the learned potential's quench.", "known_error": "It was 4% from the measured density (root mean square) in 45 oxide glasses and dense films.", "g_per_cm3": 6.51}, "thermal_conductivity": {"method": "Calculated by the harmonic theory of Allen and Feldman, in r²SCAN+rVV10 without spin, by our plane-wave PAW DFT code. That relaxed the cell's atoms again at its volume, to 0.003 eV/Å, and found its force constants by perturbation theory, at 500 eV and Γ. They were interpolated to 4×4×4 wavevectors, with the long-ranged forces of the Born charges. A mode's diffusivity sums its couplings to the others by the heat flux, and we gave that sum's delta function a Gaussian's standard deviation of 0.99 meV, which is four spacings of the lower half of the modes. The modes have Bose–Einstein statistics, and the structure is frozen at every temperature. Anharmonicity, the long free paths of sound waves, any electrons' heat and a film's interfaces are left out.", "known_error": "It usually reads low, and it failed its check on films. For about 55 bulk oxide glasses at room temperature, it gave a median 0.8 of the measured value, and 0.65 to 1.1 for eight in ten. About a quarter of those were measured as diffusivities, which we multiplied by our own heat capacities. For 19 oxide and nitride films the median was 0.8 too, but that range was 0.5 to 1.6, and it predicted the changes between one laboratory's films no better than assuming none. In–Zn and In–Ga–Zn oxides read 0.45 to 0.75, and no oxide of Hf or Zr could be checked. Other temperatures are nearly unchecked, and the cold values can be much lower still, as Si₃N₄'s was at 100 K.", "at_300_k_w_per_m_k": 0.441, "along_x_y_and_z_at_300_k_w_per_m_k": [0.436, 0.458, 0.43], "by_temperature_w_per_m_k": {"100 K": 0.266, "150 K": 0.333, "200 K": 0.38, "250 K": 0.415, "300 K": 0.441, "400 K": 0.476, "500 K": 0.496, "600 K": 0.509}}, "dielectric_response": {"method": "Perturbation theory in r²SCAN+rVV10 by our DFT code, on a shifted 2×2×2 mesh, with the ions' part from the harmonic modes at Γ. One soft mode can dominate that part in a cell.", "known_error": "These weren't themselves checked against measurements. In 356 oxide cells both constants were a median 2% above those of a method in VASP, whose static constant erred by about 25% against measured oxides. That one was 1.6 to 1.8 times too high for five of nine films with much La or Zr, and only 0.4 to 0.6 of the four highest measured constants, those of Nb₂O₅, SrTa₂O₆, LaLuO₃ and a bismuth borate.", "electronic_dielectric_constant": 4.25, "static_dielectric_constant": 20.0, "mean_born_charges_e": {"Al": 2.99, "Bi": 4.31, "O": -2.14, "Te": 3.64, "W": 4.88}}, "notes_on_the_results": {"remarks": ["One melt gave no relaxation. The relaxation stalled."]}, "run_times": ["r²SCAN+rVV10 relaxation, perturbation theory with a field and Allen–Feldman sums in our DFT code (96 atoms): 591 s on 16 vCPUs (AMD EPYC)."]}